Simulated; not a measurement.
{"formula": "Na3H5Se4O16", "space_group": "P-1", "property": "spin–orbit splittings at the band edges", "method": {"name": "r²SCAN with spin–orbit coupling", "program": "dft", "known_error": "In our tests on 11 semiconductors with no atom heavier than tellurium, r²SCAN's split-off energies were typically 5% under the measured ones (in Carrier and Wei, arXiv:cond-mat/0403409), while its gaps are usually too narrow, and its spin splittings have had only one test against measurement (Sakano et al., arXiv:1205.3005)."}, "notes": ["The bands, and so the gap, were made self-consistent with spin–orbit coupling, with no atom moved.", "The crystal has an inversion, which with time reversal keeps every level twofold, so no band's spins are split.", "Coordinates of k are in the reciprocal axes of the conventional cell.", "The remaining notes are on the crystal's structure and ground state.", "The gap in r²SCAN is typically 20 to 30% too narrow, by our tests."], "structure": {"cell": {"a": 5.839, "b": 7.257, "c": 8.929, "alpha": 105.02, "beta": 91.78, "gamma": 105.64}, "sites": [["Na", "1a", 0, 0, 0], ["Na", "2i", 0.1947, 0.3717, 0.4194], ["H", "1d", 0.5, 0, 0], ["H", "2i", 0.1469, 0.3878, 0.884], ["H", "2i", 0.4075, 0.1245, 0.6387], ["Se", "2i", 0.2073, 0.8581, 0.3418], ["Se", "2i", 0.3318, 0.6735, 0.8251], ["O", "2i", 0.0298, 0.8309, 0.188], ["O", "2i", 0.108, 0.7593, 0.8018], ["O", "2i", 0.1187, 0.6772, 0.4208], ["O", "2i", 0.2583, 0.0791, 0.4644], ["O", "2i", 0.2614, 0.5206, 0.9439], ["O", "2i", 0.4231, 0.5595, 0.6686], ["O", "2i", 0.4388, 0.1431, 0.0674], ["O", "2i", 0.4745, 0.8473, 0.2687]], "relaxed_in": "r²SCAN", "starting_structure": "a measured one from the Crystallography Open Database"}, "values": {"r²SCAN_gap_without_the_coupling_eV": 4.55, "r²SCAN_gap_with_the_coupling_eV": 4.55, "valence_top_at": "near k = (0.08, −0.58, 0.33)", "conduction_bottom_at": "Γ", "valence_spin_splitting_meV": 0, "valence_spin_splitting_coefficient_α_eV_Å": 0, "conduction_spin_splitting_meV": 0, "conduction_spin_splitting_coefficient_α_eV_Å": 0}, "ground_state": {"method": "r²SCAN", "program": "dft", "energy_above_hull_meV_per_atom": 1, "magnetic_order": "none"}, "notes_on_the_results": {"notes": ["Without the coupling, neither edge is a threefold level that lies clear of the other bands, so no split-off energy is given."]}, "run_times": {"this_property": ["r²SCAN+SOC single point with band energies (28 atoms, 36 k-points, with a search for the band edges over many further k-points): 23 s on 16 vCPUs (AMD EPYC)."]}}